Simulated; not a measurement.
{"material": "amorphous Al oxynitride with 39% N", "nominal_atomic_percent": {"Al": 44.34, "N": 21.71, "O": 33.95}, "how_its_cells_were_made": "The learned potential PET-MAD-S 1.6 cooled 6 melts of about 97 atoms (starting temperature 3400 to 3900 K) at 75 to 86 K/ps, with its pressure corrected to DFT's, to 45% of their starting temperature, and then to 300 K in a few ps. VASP, in r²SCAN+rVV10 without spin, then relaxed each glass's atoms and volume at 0 K. Springs kept the hot anions from pairing. So fast a quench leaves more disorder than a real glass has, and the composition may really crystallise or unmix.", "cell": "Number 3 of 6. One cell's values scatter about the glass's.", "atoms_in_the_cell": {"Al": 43, "N": 21, "O": 33}, "structure": {"method": "A learned potential's quench, last relaxed in r²SCAN+rVV10 by our DFT code.", "cubic_cell_side_angstrom": 10.293, "positions_angstrom": {"Al": [[0.08, 0.83, 6.03], [8.85, 6.86, 6.03], [2.57, 4.83, 3.3], [1.55, 9.25, 4.41], [4.93, 2.94, 0.68], [0.98, 0.33, 1.91], [6.49, 9.13, 6.82], [0.09, 6.4, 3.23], [6.7, 0.69, 2.02], [7.28, 4.0, 1.89], [7.62, 6.86, 2.73], [8.9, 9.67, 0.33], [2.89, 7.67, 2.78], [3.55, 7.55, 8.09], [0.43, 8.65, 8.06], [4.91, 0.1, 8.54], [7.73, 4.61, 4.64], [8.03, 7.49, 8.76], [7.39, 4.61, 7.88], [0.37, 0.98, 9.19], [4.09, 8.46, 5.58], [2.51, 6.33, 0.44], [1.73, 4.11, 9.11], [9.12, 2.93, 9.73], [4.29, 2.89, 8.27], [2.07, 3.65, 6.22], [5.03, 5.46, 2.53], [1.67, 6.48, 5.74], [5.92, 8.47, 0.42], [9.56, 5.72, 0.37], [7.34, 1.98, 6.81], [8.94, 9.62, 3.56], [3.79, 0.71, 3.0], [5.78, 8.64, 3.55], [10.04, 3.5, 2.3], [5.44, 5.69, 9.71], [8.03, 2.08, 4.38], [0.26, 5.88, 8.17], [2.32, 2.13, 0.62], [2.67, 9.28, 10.21], [4.83, 3.1, 5.0], [3.16, 1.21, 6.11], [7.23, 1.36, 9.23]], "N": [[2.33, 9.94, 2.9], [10.21, 9.87, 4.77], [0.96, 5.67, 9.94], [6.66, 2.95, 5.34], [0.21, 7.19, 6.86], [1.63, 0.45, 0.13], [9.44, 8.43, 9.4], [1.41, 7.39, 4.02], [6.64, 0.41, 7.74], [4.27, 7.72, 3.93], [3.23, 3.32, 9.79], [6.46, 7.24, 9.52], [3.8, 3.15, 6.52], [8.71, 3.46, 3.5], [8.91, 4.06, 0.85], [7.9, 2.92, 8.33], [6.77, 5.33, 3.24], [5.66, 4.63, 0.91], [1.3, 4.66, 7.45], [3.27, 5.9, 2.03], [8.95, 1.09, 9.95]], "O": [[4.8, 8.73, 7.51], [0.35, 0.11, 7.66], [8.75, 5.75, 8.81], [5.77, 9.27, 5.27], [0.82, 4.87, 2.65], [2.15, 8.5, 8.67], [7.1, 9.85, 0.66], [5.47, 1.86, 9.51], [6.09, 7.6, 1.94], [9.05, 6.28, 4.38], [7.67, 8.4, 3.63], [0.94, 2.21, 1.91], [9.72, 9.71, 1.93], [3.76, 1.93, 1.67], [9.2, 6.72, 1.82], [0.57, 2.75, 9.33], [3.64, 1.02, 7.85], [5.32, 10.15, 2.64], [7.83, 0.69, 3.35], [4.08, 1.5, 4.55], [2.77, 9.71, 5.7], [6.5, 2.34, 1.61], [4.22, 4.15, 3.67], [2.34, 8.0, 1.04], [8.8, 1.58, 5.92], [4.48, 9.44, 10.05], [3.18, 7.07, 6.47], [1.94, 4.88, 4.94], [7.93, 5.3, 6.33], [1.47, 1.95, 5.92], [3.78, 6.41, 9.42], [7.77, 7.92, 6.98], [5.68, 4.59, 8.32]]}}, "density": {"method": "The volume that VASP's r²SCAN+rVV10 gave after the learned potential's quench.", "known_error": "It was 4% from the measured density (root mean square) in 45 oxide glasses and dense films.", "g_per_cm3": 3.02}, "thermal_conductivity": {"method": "Calculated by the harmonic theory of Allen and Feldman, in r²SCAN+rVV10 without spin, by our plane-wave PAW DFT code. That relaxed the cell's atoms again at its volume, to 0.003 eV/Å, and found its force constants by perturbation theory, at 500 eV and Γ. They were interpolated to 4×4×4 wavevectors, with the long-ranged forces of the Born charges. A mode's diffusivity sums its couplings to the others by the heat flux, and we gave that sum's delta function a Gaussian's standard deviation of 1.6 meV, which is four spacings of the lower half of the modes. The modes have Bose–Einstein statistics, and the structure is frozen at every temperature. Anharmonicity, the long free paths of sound waves, any electrons' heat and a film's interfaces are left out.", "known_error": "It usually reads low, and it failed its check on films. For about 55 bulk oxide glasses at room temperature, it gave a median 0.8 of the measured value, and 0.65 to 1.1 for eight in ten. About a quarter of those were measured as diffusivities, which we multiplied by our own heat capacities. For 19 oxide and nitride films the median was 0.8 too, but that range was 0.5 to 1.6, and it predicted the changes between one laboratory's films no better than assuming none. In–Zn and In–Ga–Zn oxides read 0.45 to 0.75, and no oxide of Hf or Zr could be checked. Other temperatures are nearly unchecked, and the cold values can be much lower still, as Si₃N₄'s was at 100 K.", "at_300_k_w_per_m_k": 1.51, "along_x_y_and_z_at_300_k_w_per_m_k": [1.57, 1.5, 1.46], "by_temperature_w_per_m_k": {"100 K": 0.562, "150 K": 0.908, "200 K": 1.17, "250 K": 1.37, "300 K": 1.51, "400 K": 1.69, "500 K": 1.8, "600 K": 1.86}}, "dielectric_response": {"method": "Perturbation theory in r²SCAN+rVV10 by our DFT code, on a shifted 2×2×2 mesh, with the ions' part from the harmonic modes at Γ. One soft mode can dominate that part in a cell.", "known_error": "These weren't themselves checked against measurements. In 356 oxide cells both constants were a median 2% above those of a method in VASP, whose static constant erred by about 25% against measured oxides. That one was 1.6 to 1.8 times too high for five of nine films with much La or Zr, and only 0.4 to 0.6 of the four highest measured constants, those of Nb₂O₅, SrTa₂O₆, LaLuO₃ and a bismuth borate.", "electronic_dielectric_constant": 3.35, "static_dielectric_constant": 10.4, "mean_born_charges_e": {"Al": 2.66, "N": -2.29, "O": -2.0}}, "run_times": ["r²SCAN+rVV10 relaxation, perturbation theory with a field and Allen–Feldman sums in our DFT code (97 atoms): 285 s on 16 vCPUs (AMD EPYC)."]}